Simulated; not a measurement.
{"formula": "Ni2Mn3O8", "space_group": "C2/m", "property": "magnetic ground state among collinear orders", "method": {"name": "r²SCAN+U (U = 2.4 eV on Ni and 1.7 eV on Mn)", "program": "dft", "known_error": "On oxides and halides with a U in our tests, it told rightly whether a magnet has a net moment or is an antiferromagnet in 158 of 184, missed measured ordered moments by 0.3 μB on average, and gave an order to 10 of 11 that really have none. Its competing phases and elements may have used one too. Put on one zero, their energies agreed within 0.13 meV per atom in nine of ten, but about one magnetic run in fifty ended in another state."}, "notes": ["The moments are spins alone, and a site's is that within a sphere whose radius is about 0.4 of its atom's shortest bond.", "A label such as Mn1 counts that element's sites, in the structure's order.", "In our tests on oxides, the gap in r²SCAN with a U missed measured ones by 0.5 eV on average, and was about as often too wide as too narrow."], "caution": "Some of these results are doubtful; see the notes after them.", "values": {"magnetic_order": "ferrimagnetic", "kind_of_order_is_decided_in_this_method": true, "net_moment_μB_per_formula_unit": 5.0, "magnetisation_T": 0.45, "site_moments_μB": {"Ni": -1.65, "Mn1": 2.59, "Mn2": 2.57, "O3": -0.09}, "list_of_orders": [{"order": "the ground state's order (spins opposed in all of the Mn1–Ni pairs at 2.77 Å, none of the Mn2–Mn2 pairs at 2.78 Å, none of the Ni–Ni pairs at 3.01 Å and none at 4.88 Å)", "energy_meV_per_magnetic_atom": -49}, {"order": "spins opposed in none of the Mn1–Ni pairs at 2.77 Å, none of the Mn2–Mn2 pairs at 2.78 Å, all of the Ni–Ni pairs at 3.01 Å and none at 4.88 Å", "energy_meV_per_magnetic_atom": -33}, {"order": "spins opposed in all of the Mn1–Ni pairs at 2.77 Å, all of the Mn2–Mn2 pairs at 2.78 Å, half of the Ni–Ni pairs at 3.01 Å and none at 4.88 Å", "energy_meV_per_magnetic_atom": -32}, {"order": "parallel spins", "energy_meV_per_magnetic_atom": 0}]}, "structure": {"cell": {"a": 9.403, "b": 5.69, "c": 4.875, "beta": 96.67}, "sites": [["Ni", "4i", 0.29, 0, 0.9431], ["Mn", "2a", 0, 0, 0], ["Mn", "4h", 0, 0.2563, 0.5], ["O", "4i", 0.1034, 0, 0.3501], ["O", "4i", 0.3916, 0, 0.617], ["O", "8j", 0.117, 0.2289, 0.8498]], "relaxed_in": "r²SCAN+U (U = 2.4 eV on Ni and 1.7 eV on Mn)", "starting_structure": "a calculated one, made by putting other elements into a structure from the Materials Project or the Crystallography Open Database and relaxing it with the learned potential PET-OMat"}, "ground_state": {"method": "r²SCAN+U", "program": "dft", "energy_above_hull_meV_per_atom": 29}, "notes_on_the_results": {"notes": ["By their coarse meshes of k-points, the list's energies can be several meV off.", "Spins are opposed in all of the Mn1–Ni pairs at 2.77 Å and in none of the Mn2–Mn2 pairs at 2.77 Å.", "This is the lowest state found from 26 collinear starts. The list's distances and energies, per Ni or Mn atom, are from rougher runs with fewer k-points, on the structure relaxed from parallel spins. With the two compared states relaxed and with the full k-points, this state lies 53 meV per Ni or Mn atom below parallel spins. The list leaves out further states, from −28 up."]}}